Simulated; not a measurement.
{"formula": "CsTl2LaBr6", "space_group": "R3", "property": "band gap", "method": {"name": "HSE06, without phonons or spin–orbit coupling, but for the values that name the coupling", "program": "dft", "known_error": "In our tests on ten halides of Tl or Pb, HSE06 without spin–orbit coupling missed the measured gap by 0.3 eV on average, either way."}, "notes": ["The change that spin–orbit coupling makes to the gap is from HSE06 made self-consistent with it.", "In our tests on five halides of Tl or Pb, HSE06's gap with the coupling was 0.4 to 1.0 eV narrower than the measured one.", "Coordinates of k are in the reciprocal axes of the conventional cell."], "caution": "The crystal's structure or ground state is in some doubt; see the notes after the results.", "values": {"band_gap_eV": 4.6, "gap_type": "indirect", "valence_top_at": "Γ", "conduction_bottom_at": "zone-boundary point k = (0.5, 0, 0.5)", "least_direct_gap_eV": 4.8, "least_direct_gap_at": "Γ", "band_gap_with_spin_orbit_eV": 4.16, "least_direct_gap_with_spin_orbit_eV": 4.3}, "structure": {"cell": {"a": 8.372, "c": 20.338}, "sites": [["Cs", "3a", 0, 0, 0], ["Tl", "3a", 0, 0, 0.2158], ["Tl", "3a", 0, 0, 0.7398], ["La", "3a", 0, 0, 0.5276], ["Br", "9b", 0.0543, 0.7056, 0.1198], ["Br", "9b", 0.0905, 0.3781, 0.2893]], "relaxed_in": "r²SCAN+rVV10", "starting_structure": "a calculated one from the Alexandria database"}, "ground_state": {"method": "r²SCAN+rVV10", "program": "dft", "energy_above_hull_meV_per_atom": 84, "band_gap_eV": 3.74, "band_gap_with_spin_orbit_eV": 3.55, "magnetic_order": "none"}, "notes_on_the_results": {"notes": ["The remaining notes are on the crystal's structure and ground state.", "The crystal's relaxation moved far from the starting structure."]}, "run_times": {"this_property": ["HSE06 single point with band energies, 2 runs (10 atoms): 13 s (2×2×2 k-mesh, bands at 2 k-points) and 26 s (16 k-points, bands at 4 k-points) on 16 vCPUs (Intel Xeon).", "HSE06+SOC single point with band energies (10 atoms, 2×2×2 k-mesh, bands at 2 k-points): 2.1 min on 16 vCPUs (Intel Xeon).", "Together these used 43 vCPU-minutes."]}}